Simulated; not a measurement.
{"formula": "Na2MnNpTe4", "space_group": "P2/m", "property": "plasma frequency and Fermi velocity", "method": {"name": "r²SCAN+rVV10", "program": "The DFT code and BoltzTraP2 26.3.1", "known_error": "In our tests on 28 metals, its plasma frequencies missed the measured ones by 13% in the median and were mostly too high, most of all in the magnets Fe and FeSn, at 1.7 and 2.6 times the measured."}, "notes": ["BoltzTraP2 interpolated the bands from 666 irreducible k-points. The sums over the Fermi surface are at 300 K, without spin–orbit coupling. The plasma frequency is Drude's, unscreened. All electrons are taken to have one mean free path λ, which isn't calculated. Correlations that make electrons heavier are left out.", "In reality an actinide's 5f bands are much changed by spin–orbit coupling and by correlation, which are left out, so these figures are only a rough guide wherever those bands reach the Fermi level.", "These are the figures of the magnetic order that is given, and can change much with that order.", "The remaining notes are on the crystal's structure and ground state.", "A partly filled 5f shell has several states in r²SCAN, and a calculation can end in one that is up to 0.1 eV per atom above the lowest, with another gap and another ranking of the magnetic orders. In our tests, r²SCAN's volumes for metals with moments on uranium, plutonium or americium ran from 6% too small to 15% too large.", "The ground state's moments on neptunium are the spins alone, without the orbital moments that spin–orbit coupling brings. The real moments on neptunium, and their order, may be quite different, and in many such metals they vanish.", "DFT can miss strong correlation in the 5f bands of neptunium, so the real states at the Fermi level may be quite different.", "r²SCAN+rVV10 can give a metal moments that are too large, or that the real one lacks, and can choose the wrong order."], "caution": "The crystal's structure or ground state is in some doubt; see the notes after the results.", "values": {"plasma_frequency_eV": 1.65, "rms_fermi_velocity_1e5_m_per_s": 2.97, "resistivity_times_mean_free_path_1e-16_ohm_m2": 58.6, "lowest_plasma_frequency_eV": 0.84, "highest_plasma_frequency_eV": 2.22, "resistivity_times_mean_free_path_along_best_axis_1e-16_ohm_m2": 38.3, "resistivity_times_mean_free_path_along_worst_axis_1e-16_ohm_m2": 163, "spin_polarisation_of_current_percent": 100}, "structure": {"cell": {"a": 7.586, "b": 4.271, "c": 7.822, "beta": 108.93}, "sites": [["Na", "1a", 0, 0, 0], ["Na", "1e", 0.5, 0.5, 0], ["Mn", "1f", 0, 0.5, 0.5], ["Np", "1g", 0.5, 0, 0.5], ["Te", "2m", 0.2166, 0, 0.7119], ["Te", "2n", 0.2486, 0.5, 0.2592]], "relaxed_in": "r²SCAN+rVV10", "starting_structure": "a calculated one from the Alexandria database"}, "ground_state": {"method": "r²SCAN+rVV10", "program": "dft", "energy_above_hull_meV_per_atom": 47, "magnetic_order": "ferromagnetic"}, "notes_on_the_results": {"notes": ["The plasma frequency is 2.22 eV along b, 1.58 at 8° from the normal to the bc plane and 0.84 at 8° from c, with a root mean square of 1.65.", "The resistivity times λ is 38.3 × 10⁻¹⁶ Ω m² along b, 52.8 at 7° from the normal to the bc plane and 163 at 7° from c, with a harmonic mean of 58.6.", "The mean plasma frequency is 1.65 eV for the majority spin and 0.00 eV for the minority spin, which add in squares. In these sums the two spins have 0.35 and 0.00 states per eV and atom. With one relaxation time, the current's spin polarisation is 100%, in favour of the majority spin.", "The remaining notes are on the crystal's structure and ground state.", "The gap depends on the magnetic order: on the k-points of the final runs in r²SCAN+rVV10, an order with opposed spins at +9.8 meV per Mn or Np atom has a gap of about 0.3 eV, where the given order has none."]}, "run_times": {"this_property": ["r²SCAN+rVV10 single point with band energies, 5 runs (8 atoms, 448 k-points, spin-polarised): from 2.3 min (bands at 257 k-points) to 3.5 min (bands at 320 k-points) on 16 vCPUs (Intel Xeon), summing to 15 min.", "BoltzTraP2, band interpolation and Boltzmann transport, 3 runs (8 atoms, 6 bands): from 2 s (98 irreducible k-points) to 4 s (666 irreducible k-points) on 4 vCPUs (AMD EPYC), summing to 8 s.", "Together these used 4.0 vCPU-hours."]}}